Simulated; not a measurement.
{"formula": "FeZn13", "space_group": "C2/m", "property": "pair of antisites", "of": {"defect": "Fe and Zn on each other's sites", "charge": 0}, "method": {"name": "r²SCAN supercell, relaxed in a fixed cell", "program": "dft", "known_error": "It wasn't checked against measurement; in our tests larger cells changed it by up to 0.52 eV, and may change it by more where the two atoms aren't neighbours or leave their sites."}, "notes": ["An element's sites are numbered in the order in which the structure lists them.", "The remaining notes are on the crystal's structure and ground state.", "r²SCAN can give a metal moments that are too large, or that the real one lacks, and can choose the wrong order."], "caution": "The crystal's structure or ground state is in some doubt; see the notes after the results.", "structure": {"cell": {"a": 10.487, "b": 7.648, "c": 5.013, "beta": 100.86}, "sites": [["Fe", "2a", 0, 0, 0], ["Zn", "2c", 0, 0, 0.5], ["Zn", "4i", 0.2289, 0, 0.8845], ["Zn", "4i", 0.3841, 0, 0.5555], ["Zn", "8j", 0.0754, 0.2854, 0.8059], ["Zn", "8j", 0.1753, 0.184, 0.2992]], "relaxed_in": "r²SCAN", "starting_structure": "a measured one from the Crystallography Open Database"}, "values": {"energy_to_exchange_two_nearby_atoms_eV": null}, "ground_state": {"method": "r²SCAN", "program": "dft", "energy_above_hull_meV_per_atom": 0, "magnetic_order": "ferromagnetic"}, "notes_on_the_results": {"notes": ["Its energy isn't settled. One Zn lies 6.6 Å away, about as far as the supercell reaches, yet its bond to one Zn, which is 4.5 Å from the defect, goes from 2.84 to 3.20 Å. So the distortion may be that of the defect and its copies together, and a lone one's may differ. In a supercell of 84 atoms that repeats every 10.0 Å, the calculation gave 1.02 eV for the exchange of Fe–Zn3 (4.48 Å). The cell's net moment changed by −3.76 μB. A lone swap's energy in this crystal may be very different, so nothing here counts as a value. A learned potential (PET-OMat) gave DFT its first guess.", "The remaining notes are on the crystal's structure and ground state.", "Learned potentials relaxed some other structures of this formula and put them higher, and DFT didn't calculate them, so one may still be lower."]}, "run_times": {"this_property": ["The learned potential PET-OMat, relaxations of a supercell with an antisite pair (84 atoms, 8 defect positions): 61 s on 16 vCPUs (AMD EPYC).", "r²SCAN relaxation in a fixed cell, 16 runs (84 atoms, 16 k-points, spin-polarised): from 2.3 min (4 steps) to 15 min (8 steps) on 16 vCPUs, summing to 76 min.", "r²SCAN single point, 10 runs (spin-polarised): from 94 s (84 atoms, 16 k-points) to 18 min (84 atoms, 135 k-points) on 16 vCPUs (AMD EPYC), summing to 42 min.", "r²SCAN single point (14 atoms, 96 k-points, spin-polarised): 31 s on 4 vCPUs (AMD EPYC).", "r²SCAN single point, 2 runs (84 atoms, 135 k-points, spin-polarised): 15 to 18 min each on 32 vCPUs (AMD EPYC).", "Together these used 49 vCPU-hours.", "Its runs, timed or not, include those on the perfect crystal."]}}